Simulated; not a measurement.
{"formula": "VMo2Pd8", "space_group": "C2/m", "property": "relaxed structure and formation energy", "method": {"name": "r²SCAN", "program": "dft", "known_error": "On magnetic metals in our tests, it missed measured formation enthalpies by 0.08 eV per atom and volumes by 2% on average. Its competing phases and elements may have used any of our builds. Put on one zero, their energies agreed within 0.13 meV per atom in nine of ten, but about one magnetic run in fifty ended in another state."}, "notes": ["A learned potential took the relaxation's first steps, and DFT finished it. No distortion of lower symmetry was looked for, except any that an order of spins or orbitals brings, so the crystal may be unstable against one.", "The hull is built from a list of measured and predicted phases of these elements, in the same method. Most of those were relaxed by a learned potential and then loosely by DFT, which in a few left the potential's cell as it was.", "In our tests the cohesive energies of 22 transition metals missed by 0.4 eV per atom on average, and a compound carries its elements' errors in proportion.", "The states at the Fermi level are averaged over about 0.1 eV.", "A label such as Pd1 counts that element's sites, in the structure's order.", "The formation energy is relative to bcc V, bcc Mo and fcc Pd (ferromagnetic in r²SCAN, unlike the real metal; the moments lower that metal by about 10 meV per Pd atom).", "Our list of phases has no other structure of this formula, so none was compared.", "r²SCAN can give a metal moments that are too large, or that the real one lacks, and can choose the wrong order."], "structure": {"cell": {"a": 14.172, "b": 3.863, "c": 6.164, "beta": 104.74}, "sites": [["V", "2a", 0, 0, 0], ["Mo", "4i", 0.2714, 0, 0.376], ["Pd", "4i", 0.0913, 0, 0.4475], ["Pd", "4i", 0.1819, 0, 0.9134], ["Pd", "4i", 0.3639, 0, 0.8171], ["Pd", "4i", 0.4529, 0, 0.2685]], "relaxed_in": "r²SCAN", "before_relaxation": {"source": "a calculated one from the Alexandria database", "space_group": "C2/m", "cell": {"a": 14.255, "b": 3.888, "c": 6.204, "beta": 104.79}, "sites": [["V", "2a", 0, 0, 0], ["Mo", "4i", 0.274, 0, 0.3781], ["Pd", "4i", 0.0914, 0, 0.4449], ["Pd", "4i", 0.1818, 0, 0.913], ["Pd", "4i", 0.3663, 0, 0.8207], ["Pd", "4i", 0.4534, 0, 0.2668]]}}, "values": {"formation_energy_eV_per_atom": -0.121, "energy_above_hull_meV_per_atom": 34, "cohesive_energy_eV_per_atom": 4.55, "band_gap_eV": 0.0, "states_at_fermi_level_per_eV_per_atom": 0.79, "unenhanced_sommerfeld_coefficient_mJ_per_K2_per_mol_of_atoms": 1.87, "density_g_per_cm3": 11.14, "volume_Å3_per_atom": 14.83, "magnetic_order": "antiferromagnetic", "kind_of_order_is_decided_in_this_method": true, "net_moment_μB_per_formula_unit": 0.0, "dimensions_of_bonding": 3, "is_polar": false, "nearest_neighbours_Å": {"Mo–Mo": 2.63, "Mo–Pd": 2.7, "Pd–Pd": 2.71, "V–Pd": 2.73}, "neighbours": {"V": "12 Pd (6 at 2.73 and 6 at 2.76 Å) [cuboctahedron]", "Mo": "2 Mo at 2.63 Å and 10 Pd at 2.70 to 2.82 Å [cuboctahedron]", "Pd1": "3 Mo (1 at 2.70 and 2 at 2.76 Å), 8 Pd at 2.71 to 2.83 Å and 1 V at 2.73 Å [cuboctahedron]", "Pd2": "8 Pd at 2.73 to 2.83 Å, 1 V at 2.76 Å and 3 Mo (1 at 2.81 and 2 at 2.82 Å) [cuboctahedron]", "Pd3": "3 Mo (1 at 2.70 and 2 at 2.77 Å), 7 Pd at 2.71 to 2.79 Å and 2 V at 2.76 Å [cuboctahedron]", "Pd4": "2 V at 2.73 Å, 9 Pd at 2.75 to 2.83 Å and 1 Mo at 2.81 Å [cuboctahedron]"}, "shortest_distances_of_other_pairs_Å": {"V–V": 3.86, "V–Mo": 3.95}, "lowest_mixture_of_other_formulas": [{"formula": "MoPd2", "space_group": "Immm", "share_of_atoms": 0.545, "formation_energy_eV_per_atom": -0.079, "structure_is_from": "the Materials Project"}, {"formula": "VPd5", "space_group": "Cmmm", "share_of_atoms": 0.273, "formation_energy_eV_per_atom": -0.224, "structure_is_from": "Alexandria"}, {"formula": "VPd3", "space_group": "I4/mmm", "share_of_atoms": 0.182, "formation_energy_eV_per_atom": -0.278, "structure_is_from": "the Materials Project"}], "energy_above_that_mixture_meV_per_atom": 34}, "run_times": {"relaxation_and_ground_state": ["The learned potential PET-OMat, first guess at the structure, which DFT may not use (11 atoms): 8 s on 4 vCPUs (AMD EPYC).", "r²SCAN single point, 2 runs (11 atoms): 9 s (200 k-points, light settings) and 25 s (72 k-points, spin-polarised) on 4 vCPUs.", "r²SCAN single point, 12 runs (spin-polarised): from 7 s (11 atoms, 200 k-points, light settings) to 3.1 min (22 atoms, 336 k-points) on 16 vCPUs, summing to 9.1 min.", "r²SCAN relaxation, 2 runs (spin-polarised): 23 s (11 atoms, 240 k-points, 6 steps) and 1.9 min (22 atoms, 5×5×5 k-mesh, 4 steps) on 16 vCPUs.", "r²SCAN single point with band energies, 2 runs (22 atoms, 336 k-points, spin-polarised): 4.7 min (bands at 210 k-points) and 5.4 min (bands at 211 k-points) on 16 vCPUs (Intel Xeon).", "Together these used 5.8 vCPU-hours."]}}